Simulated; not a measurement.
{"film": "amorphous In–Y oxide (In:Y = 5:1)", "defect": "an oxygen vacancy", "series": "Oxygen vacancies in amorphous In–Y oxide (In:Y = 5:1), from site to site", "method": "Plane-wave PAW DFT in our DFT code, at the one k-point (¼, ¼, ¼) and at the film's own fixed lattice. r²SCAN found the structures, with the middle of a smooth cutoff at 330 eV in the searches and then at 540 eV. HSE06, DD-PBE0 and HISS are single points at those structures, at 510 eV. DD-PBE0 has 1/ε∞ = 0.248 of exact exchange, by the film's calculated ε∞, and HISS is a double range-separated hybrid. An even number of electrons was relaxed without spin, and then tested for a lower magnetic state in r²SCAN, but in the hybrids only at saddles with a narrow gap. \"HSE06, relaxed\" is no single point, but has each structure converged again in HSE06. At each charge DFT relaxed starting structures about the site, and for a full shell that stayed there a learned potential proposed more. The lowest form at the site was taken, which needn't be the lowest in the cell. Where hops were searched, it then settled, step by step, into any lower minimum that it reaches with its electrons kept, either over less than 0.2 eV or, if that minimum is no hop away, by a way no higher than its lowest hop. Values are for the settled form unless they say otherwise. A vacancy lies at that O site of the perfect film which is left over when all O are matched to those by the least movement, so it can move while trapped electrons stay on some of the same metals. An ionised one often settles at another site, and its main level then includes that move. Annealing, which wasn't done, would let an ionised one find lower sites and the glass close up further about it, and so raise its levels. Where no other start held two electrons, some moved metals or an O by 1 to 3 Å to make room for them, and how fast such a form arises is unknown. A formation energy has the Fermi level at the conduction edge, counts O from ½O₂ and H from ½H₂ at rest, and has Kumagai and Oba's correction for a charge's images. A level (q/q′) is the Fermi level at which those charges tie. Levels are counted from the same method's conduction edge in the perfect cell, with its atoms at rest, so a negative one is in the gap and a positive one in the band. That edge is at Γ, from a 2×2×2 mesh. Electrons that spread over more than a quarter of the atoms are the band's, and give no value. Atoms' shares and charges, lengths and harmonic wavenumbers are r²SCAN's. A free energy adds the ideal gas and three modes for each atom that comes or goes, and no other change in the film's vibrations or edges. To see whether the glass itself had relaxed, each full shell's form was undone, with any missing O put back in the best of up to 25 holes. A form one hop away wasn't, and may include such a gain. It's the end of one of the lowest few hops, and others may end lower. A metal counts as bonded to O and to H within 2.65 and 2.45 Å for In and 2.95 and 2.7 Å for Y. A bond to O is broken or made if it passes that by 0.15 Å on both sides. Coordinates are in Å from the O, the vacant site, the H or the middle of two H.", "film's_making": "The film is modelled by 6 cubic and periodic cells of 150 atoms, with no surface and no hydrogen of their own. They're fully oxidised (In at +3, Y at +3), so no cation dopes them, and they have no carriers. A learned potential cooled each from a melt, at 30 K/ps from 1,900 to 700 K, at no pressure. Its cations began mixed at random, and cells so small can't show whether they would separate. 2 more of this film's cells were dropped for beginning to crystallise. r²SCAN relaxed the cells to zero pressure, though a cube keeps a shear stress, mostly of 1 to 2 GPa, and aged them: it put a vacancy (neutral, and +2) or a proton at each O, or a hydride beside each metal atom, relaxed, undid that and relaxed again, and kept forms that were over 0.04 eV lower with no O–O or metal–metal bond. A wider search can still find lower ones. A sputtered or ALD film isn't made so, and its structure may differ.", "known_errors": "A random sample of defects was repeated, across some tens of amorphous oxides of In or Sn with various other cations. At the same structures, 34 r²SCAN levels differed in VASP by 0.03 eV, and 70 formation energies by 0.05 (root mean squares; 2 and 4% of the gap). From each method's conduction edge, 136 levels lay on average 0.53 eV higher in r²SCAN than in the RPA with G₀W₀'s edge, and 0.38 higher in HSE06 (20 and 14% of G₀W₀'s gap). DD-PBE0's and HISS's differed from the RPA's by 2 and 4% of it (root mean squares), though their gaps are 19 and 23% wider. None of those was a one-electron level, or that of a hydroxyl's own search. The following tests are of the same methods in amorphous In–Ga–Zn oxides, and not in this film. At 34 sites r²SCAN's search was repeated with twice the effort and another seed. Of their 60 forms, 49 kept their energy within 0.05 eV. Seven came out lower, by up to 0.4 eV (about 30% of r²SCAN's gap), and four higher, by up to 0.75. Forms in five compositions were relaxed again in cells eight times as large, in r²SCAN at the lower cutoff and with no new search. Some bare vacancies then gave their electrons to the band, and fell by 0.4 to 1.5 eV (30% of r²SCAN's gap or more), so the small cell can hold forms that a film wouldn't. They were all three neutral ones whose filled level lay within 0.3 eV of the conduction edge, three of 13 from there to 0.7, and seven of nine at +1 within 0.6, but none of 13 deeper forms. With electrons kept at the defect, 39 levels moved by 0.05 eV (root mean square; 4% of that gap), and 81 formation energies by 0.06, but 20 others, in which more than five atoms move over 0.5 Å, by 0.18 (15%). Where the ionised vacancy barely stays at its site, how far it settles depends on the search. ", "lab_check": "Nothing that this method gives for defects in this film has been checked against measurements. Against six measured amorphous oxides with Sn or Mg, HSE06's gaps were on average 31% too narrow, and HISS's and DD-PBE0's 12 and 15% off (root mean squares). What follows is of the same method in oxides of In, Ga and Zn alone. We found no measured thermodynamic level or formation energy of this defect in an amorphous film, so those and their trends with composition are unchecked. In crystalline ZnO, each method makes the vacancy deep, with no stable +1 charge, as is observed. Its filled level's depth there was 32% (1.0 eV) less than its absorption peak's energy in HSE06, which misses our bar of 0.8 eV, and 9 to 11% less in DD-PBE0 and HISS. With no bar set, 53 neutral vacancies' filled levels in amorphous InGaZnO₄ were compared with the mean optical depths of states in two sorts of transistor, which were put down to vacancies only by comparison with DFT. On average HSE06's were 17 and 31% too shallow, DD-PBE0's 36 and 13% too deep, and HISS's within 15%. HSE06's gap of amorphous InGaZnO₄ is 21% under measured ones, and DD-PBE0's and HISS's are 8 to 9% over.", "cell": {"atoms": "In50 Y10 O90", "side_Å": 12.65, "film's_density_g/cm³": 6.63}, "site": "cell 4, site 79 (In4), an O that was chosen at random, apart from its cell's others, but its defect then led to a lower form of the cell, in which it needn't be a typical one", "that_O_in_the_perfect_film": {"its_metals_(and_how_many_O_each_has)": "In at 2.18 Å (5 O), In at 2.20 Å (5 O), In at 2.20 Å (6 O), In at 2.31 Å (6 O)", "Bader_charge_e": -1.3, "electron's_potential_energy_over_the_mean_at_O_eV": -0.25, "atoms_within_3.5_Å_xyz": "O 0.00 0.00 0.00; In 2.03 0.71 -0.36; In -1.71 0.57 -1.25; In -0.77 -2.05 0.26; In -0.29 1.68 1.56; O 1.20 2.47 0.36; O -2.03 2.00 0.32; O 0.56 -2.47 -1.37; O -2.01 -1.44 1.81; O -2.52 -1.42 -1.10; O 1.54 0.63 2.67; O 1.84 0.57 -2.58; In 0.62 -1.14 -2.98; O 0.78 -2.69 1.74; O -0.90 0.35 -3.18"}, "cell's_gap_eV": {"r²SCAN": 1.52, "HSE06": 2.39, "DD-PBE0": 3.07, "HISS": 3.22, "HSE06, relaxed": 2.47}, "calculated_static_permittivity_in_the_correction": 16.1, "charges": [{"charge": "+2", "starting_structures": "28, of which 7 went to another place or bonding", "has_settled_at_another_O_site": {"its_metals_(and_how_many_O_each_has)": "In at 2.07 Å (6 O), In at 2.08 Å (5 O), Y at 2.19 Å (7 O)", "Bader_charge_e": -1.31, "electron's_potential_energy_over_the_mean_at_O_eV": 0.53}, "from_the_chosen_site_Å": 2.77, "film's_change": {"furthest_move": "O by 2.70 Å", "move_over_0.5_Å": "2 O and 1 In", "bonds_broken": "1 In–O and 2 Y–O", "bonds_made": "3 In–O"}, "atoms_within_3.5_Å_xyz": "O 1.95 -0.64 0.36; In 0.84 -1.92 -0.76; Y -0.31 2.36 -0.42; O -1.14 -2.41 -0.51; O -1.67 1.77 1.33; In -1.93 -1.69 1.33; O 1.69 1.98 -1.31; O 0.18 -1.93 2.22; O -0.42 1.02 -2.98; O -3.18 -0.57 -0.01; In 3.26 0.77 -0.57; Y 2.09 -0.37 2.70", "formation_energy_eV": {"r²SCAN": 2.79, "HSE06": 2.78, "DD-PBE0": 3.41, "HISS": 3.69, "HSE06, relaxed": 2.84}, "of_which_the_images'_correction_in_r²SCAN_eV": 0.33, "a_lower_form_one_hop_away": {"hop": "the vacancy moves", "barrier_in_r²SCAN_eV": 1.27, "formation_energy_eV": {"r²SCAN": 2.4, "HSE06": 2.25, "DD-PBE0": 2.88, "HISS": 3.06, "HSE06, relaxed": 2.32}}, "formation_energy_at_the_chosen_site,_before_it_settles_eV": {"r²SCAN": 3.87, "HSE06": 3.88, "DD-PBE0": 4.5, "HISS": 4.88, "HSE06, relaxed": 3.92}}, {"charge": "+1", "starting_structures": "6, of which 1 gave electrons to the conduction band", "trapped_electrons": {"of_the_highest_filled_level": "In with 4 O has 17% (and gains 0.32 e), In with 5 O has 9% (and gains 0.23 e)", "closest_of_those_metals": "In–In at 3.07 Å, against 3.17 in the perfect film"}, "film's_change": {"furthest_move": "Y by 1.58 Å", "move_over_0.5_Å": "1 Y, 3 In and 2 O", "bonds_broken": "4 In–O and 2 Y–O", "bonds_made": "5 In–O and 2 Y–O"}, "trapped_electrons'_Kohn–Sham_level_eV": {"r²SCAN": -0.17, "HSE06": -0.49, "DD-PBE0": -1.11, "HISS": -0.85, "HSE06, relaxed": -0.6}, "formation_energy_eV": {"r²SCAN": 3.96, "HSE06": 3.86, "DD-PBE0": 4.19, "HISS": 4.62, "HSE06, relaxed": 3.9}, "of_which_the_images'_correction_in_r²SCAN_eV": 0.07}, {"charge": "0", "starting_structures": "33", "trapped_electrons": {"of_the_highest_filled_level": "In with 4 O has 17% (and gains 0.54 e), In with 4 O has 14% (and gains 0.53 e)", "closest_of_those_metals": "In–In at 2.86 Å, against 3.17 in the perfect film"}, "film's_change": {"furthest_move": "Y by 1.58 Å", "move_over_0.5_Å": "1 Y, 3 In and 3 O", "bonds_broken": "5 In–O and 2 Y–O", "bonds_made": "6 In–O and 2 Y–O"}, "atoms_within_3.5_Å_xyz": "In -1.58 0.50 -0.81; In -0.48 -1.91 0.24; In 2.14 0.75 -0.15; O 0.98 2.40 0.31; O 0.91 -2.37 -1.35; O 1.85 0.58 2.16; O -2.19 1.97 0.58; O -0.82 0.45 -2.85; O 1.88 0.65 -2.44; O -1.99 -1.78 1.71; In 0.66 -1.04 -3.00; O 0.86 -2.64 1.76; In 0.36 2.30 2.33; O -3.07 -1.37 -0.88", "trapped_electrons'_Kohn–Sham_level_eV": {"r²SCAN": -0.4, "HSE06": -0.87, "DD-PBE0": -1.51, "HISS": -1.3, "HSE06, relaxed": -0.97}, "formation_energy_eV": {"r²SCAN": 3.98, "HSE06": 3.68, "DD-PBE0": 3.71, "HISS": 4.14, "HSE06, relaxed": 3.69}, "a_lower_form_one_hop_away": {"hop": "the vacancy moves", "barrier_in_r²SCAN_eV": 0.6, "formation_energy_eV": {"r²SCAN": 3.52, "HSE06": 3.22, "DD-PBE0": 3.23, "HISS": 3.55, "HSE06, relaxed": 3.22}}}], "level_(+2/0)_from_the_conduction_edge_eV": {"r²SCAN": 0.59, "HSE06": 0.45, "DD-PBE0": 0.15, "HISS": 0.23, "HSE06, relaxed": 0.42}, "that_level_with_the_lower_forms_one_hop_away_eV": {"r²SCAN": 0.56, "HSE06": 0.48, "DD-PBE0": 0.18, "HISS": 0.25, "HSE06, relaxed": 0.45}, "stable_charge_at_the_conduction_edge,_before_any_hop": {"r²SCAN": "+2", "HSE06": "+2", "DD-PBE0": "+2", "HISS": "+2", "HSE06, relaxed": "+2"}, "those_methods_agree_on_it": true, "levels_with_every_charge_at_the_chosen_site_eV": {"(+2/0)": {"r²SCAN": 0.05, "HSE06": -0.1, "DD-PBE0": -0.4, "HISS": -0.37, "HSE06, relaxed": -0.12}, "(+2/+1)": {"r²SCAN": 0.1, "HSE06": -0.01, "DD-PBE0": -0.31, "HISS": -0.26, "HSE06, relaxed": -0.03}, "(+1/0)": {"r²SCAN": 0.01, "HSE06": -0.18, "DD-PBE0": -0.49, "HISS": -0.48, "HSE06, relaxed": -0.21}}, "correlation_energy_U_there,_the_second_electron's_level_less_the_first's_eV": {"r²SCAN": -0.09, "HSE06": -0.16, "DD-PBE0": -0.18, "HISS": -0.22, "HSE06, relaxed": -0.18}, "notes": ["Adding this defect and undoing it lowered the cell by 0.38 eV in r²SCAN, so the search began again from the lower cell, in which the chosen O may have moved, and all values are counted from that.", "At charge +1, in r²SCAN and HSE06, the highest filled level lies over the conduction edge or within 0.6 eV of it, so in a larger cell the band may take its electrons."], "note_on_the_runs": "A run of rough relaxations has up to four, with the time of all and the steps of the longest.", "run_times": ["rough r²SCAN relaxations of a search, in our DFT code, 69 runs (149 to 150 atoms): 46 to 3,406 s each on 4 vCPUs (AMD EPYC, AMD EPYC 9755, Intel Xeon).", "relaxations with a learned potential, and not DFT, 4 runs (149 atoms): 7 to 9 s each on one shared H100.", "r²SCAN relaxation and single point, in our DFT code, 6 runs (149 to 150 atoms): 208 to 416 s each on 8 vCPUs (AMD EPYC, AMD EPYC 9755).", "single points in HSE06, DD-PBE0, HISS, with the search for lower states, in our DFT code, 5 runs (149 to 150 atoms): 39 to 114 s each on one H100.", "HSE06 relaxation and single point, in our DFT code, 5 runs (149 to 150 atoms): 20 to 52 s each on one H100.", "the molecule O₂ in each method, in our DFT code (2 atoms): 44 s on one H200.", "r²SCAN force constants by finite differences, in our DFT code (150 atoms): 183 s on 8 vCPUs (AMD EPYC).", "single points in r²SCAN, HSE06, DD-PBE0, HISS, with the search for lower states, in our DFT code (150 atoms): 157 s on one H100.", "single points in HSE06, with the search for lower states, in our DFT code (150 atoms): 34 s on one H100."]}